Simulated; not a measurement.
{"formula": "K3YAc2Te6", "space_group": "C2/m", "property": "relaxed structure and formation energy", "method": {"name": "r²SCAN+rVV10", "program": "dft", "known_error": "On compounds with a large volume per atom in our tests, it missed measured formation enthalpies by 0.06 eV per atom and volumes by 1.7% on average."}, "notes": ["A learned potential took the relaxation's first steps, and DFT finished it. No distortion of lower symmetry was looked for, except any that an order of spins or orbitals brings, so the crystal may be unstable against one.", "The values with spin–orbit coupling rest on a further run, with no atom moved. All the others leave it out.", "The hull is built from a list of measured and predicted phases of these elements, in the same method. Most of those were relaxed by a learned potential and then loosely by DFT, which in a few left the potential's cell as it was.", "In our tests the cohesive energies of 22 transition metals missed by 0.4 eV per atom on average, and a compound carries its elements' errors in proportion.", "A label such as K1 counts that element's sites, in the structure's order.", "The formation energy is relative to bcc K, hcp Y (ferromagnetic in r²SCAN+rVV10, unlike the real metal; the moments lower that metal by about 40 meV per Y atom), fcc Ac and trigonal Te.", "Our list of phases has no other structure of this formula, so none was compared.", "Actinium has no stable isotope, so this crystal is radioactive.", "The gap in r²SCAN+rVV10 is typically 20 to 30% too narrow, by our tests.", "With spin–orbit coupling a gap in r²SCAN+rVV10 is usually too narrow, so it needn't be nearer the real one than the gap without."], "structure": {"cell": {"a": 8.148, "b": 14.117, "c": 8.552, "beta": 108.6}, "sites": [["K", "2a", 0, 0, 0], ["K", "4g", 0, 0.3289, 0], ["Y", "2d", 0, 0.5, 0.5], ["Ac", "4h", 0, 0.166, 0.5], ["Te", "4i", 0.2595, 0, 0.7226], ["Te", "8j", 0.2316, 0.3421, 0.7216]], "relaxed_in": "r²SCAN+rVV10", "before_relaxation": {"source": "a calculated one from the Alexandria database", "space_group": "C2/m", "cell": {"a": 8.2, "b": 14.205, "c": 8.714, "beta": 108.38}, "sites": [["K", "2a", 0, 0, 0], ["K", "4g", 0, 0.33, 0], ["Y", "2d", 0, 0.5, 0.5], ["Ac", "4h", 0, 0.1662, 0.5], ["Te", "4i", 0.2576, 0, 0.7177], ["Te", "8j", 0.2304, 0.342, 0.7175]]}}, "values": {"formation_energy_eV_per_atom": -1.717, "energy_above_hull_meV_per_atom": 11, "cohesive_energy_eV_per_atom": 4.2, "band_gap_eV": 1.98, "gap_is_direct": false, "least_direct_gap_eV": 2.31, "density_g_per_cm3": 5.08, "volume_Å3_per_atom": 38.85, "magnetic_order": "none", "formation_energy_with_spin_orbit_eV_per_atom": -1.71, "band_gap_with_spin_orbit_eV": 1.71, "least_direct_gap_with_spin_orbit_eV": 2.23, "dimensions_of_bonding": 3, "is_polar": false, "nearest_neighbours_Å": {"Y–Te": 3.14, "Ac–Te": 3.32, "K–Te": 3.48}, "neighbours": {"K1": "6 Te (4 at 3.48 and 2 at 3.65 Å) [KTe₆ octahedron, angles 80 to 100°]", "K2": "6 Te (2 at 3.48, 2 at 3.51 and 2 at 3.60 Å) [KTe₆ octahedron, angles 79 to 98°]", "Y": "6 Te at 3.14 Å [YTe₆ octahedron]", "Ac": "6 Te at 3.32 Å [AcTe₆ octahedron, angles 83 to 94°]", "Te1": "1 Y at 3.14 Å, 2 Ac at 3.32 Å and 3 K (2 at 3.51 and 1 at 3.65 Å)", "Te2": "1 Y at 3.14 Å, 2 Ac at 3.32 Å and 3 K (2 at 3.48 and 1 at 3.60 Å)"}, "lowest_mixture_of_other_formulas": [{"formula": "KAcTe2", "space_group": "R-3m", "share_of_atoms": 0.667, "formation_energy_eV_per_atom": -1.76, "structure_is_by_analogy": true}, {"formula": "KYTe2", "space_group": "R-3m", "share_of_atoms": 0.333, "formation_energy_eV_per_atom": -1.666, "structure_is_from": "the Materials Project"}], "energy_above_that_mixture_meV_per_atom": 11}, "notes_on_the_results": {"notes": ["Through its 6 Te, Y shares edges with 6 Ac. Through its 6 Te, Ac shares edges with 3 Y and 3 Ac. That count leaves out K.", "No moments survive from a start with parallel spins.", "The band gap is indirect, from Γ to the zone-boundary point k = (0, 1, 0). The least direct gap lies at the zone-boundary point k = (0.5, 0.5, −0.5). Here k is in the reciprocal axes of the conventional cell."]}, "run_times": {"relaxation_and_ground_state": ["The learned potential PET-MAD, first guess at the structure, which DFT may not use (12 atoms): 10 s on 4 vCPUs (AMD EPYC).", "r²SCAN+rVV10 single point, 2 runs (12 atoms): 36 s (18 k-points) and 2.0 min (3×3×3 k-mesh, spin-polarised) on 4 vCPUs (Intel Xeon).", "r²SCAN+rVV10 relaxation, 2 runs (12 atoms): 43 s (100 k-points, 2 steps) and 2.2 min (3×3×3 k-mesh, 9 steps) on 16 vCPUs (Intel Xeon).", "r²SCAN+rVV10 single point with band energies, 2 runs (12 atoms, 3×3×3 k-mesh): 28 s (bands at 75 k-points) and 37 s (bands at 72 k-points) on 16 vCPUs (Intel Xeon).", "r²SCAN+rVV10 single point with band energies (12 atoms, 3×3×3 k-mesh, bands at 10 k-points): 60 s on 4 vCPUs (Intel Xeon).", "r²SCAN+rVV10+SOC single point with band energies, 2 runs (12 atoms, 18 k-points): 1.7 min (bands at 11 k-points) and 16 min (with a search for the band edges over many further k-points) on 16 vCPUs (Intel Xeon).", "Together these used 6.2 vCPU-hours."]}}